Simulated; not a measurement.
{"formula": "BaIn2HfF8", "space_group": "P2/m", "property": "spin–orbit splittings at the band edges", "method": {"name": "r²SCAN with spin–orbit coupling", "program": "dft", "known_error": "In our tests on 11 semiconductors with no atom heavier than tellurium, r²SCAN's split-off energies were typically 5% under the measured ones (in Carrier and Wei, arXiv:cond-mat/0403409), while its gaps are usually too narrow, and its spin splittings have had only one test against measurement (Sakano et al., arXiv:1205.3005)."}, "notes": ["The bands, and so the gap, were made self-consistent with spin–orbit coupling, with no atom moved.", "The crystal has an inversion, which with time reversal keeps every level twofold, so no band's spins are split.", "Coordinates of k are in the reciprocal axes of the conventional cell.", "The remaining notes are on the crystal's structure and ground state.", "The gap of a halide in r²SCAN is typically 25 to 35% too narrow, by our tests."], "values": {"r²SCAN_gap_without_the_coupling_eV": 2.41, "r²SCAN_gap_with_the_coupling_eV": 2.39, "valence_top_at": "zone-boundary point k = (0.5, 0, −0.5)", "conduction_bottom_at": "zone-boundary point k = (0.5, 0, 0)", "valence_spin_splitting_meV": 0, "valence_spin_splitting_coefficient_α_eV_Å": 0, "conduction_spin_splitting_meV": 0, "conduction_spin_splitting_coefficient_α_eV_Å": 0}, "structure": {"cell": {"a": 4.45, "b": 7.873, "c": 6.467, "beta": 93.54}, "sites": [["Ba", "1a", 0, 0, 0], ["In", "2l", 0.5, 0.2502, 0.5], ["Hf", "1b", 0, 0.5, 0], ["F", "2m", 0.4951, 0, 0.2463], ["F", "2n", 0.3817, 0.5, 0.1772], ["F", "4o", 0.1079, 0.3032, 0.8159]], "relaxed_in": "r²SCAN", "starting_structure": "a calculated one from the Alexandria database"}, "ground_state": {"method": "r²SCAN", "program": "dft", "energy_above_hull_meV_per_atom": 140, "magnetic_order": "none"}, "notes_on_the_results": {"notes": ["Without the coupling, neither edge is a threefold level that lies clear of the other bands, so no split-off energy is given."]}, "run_times": {"this_property": ["r²SCAN+SOC single point with band energies (12 atoms, 40 k-points, with a search for the band edges over many further k-points): 16 s on 16 vCPUs (AMD EPYC)."]}}